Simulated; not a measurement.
{"formula": "V4Mo3Sn", "space_group": "P4/mmm", "property": "Mössbauer parameters", "of": {"nucleus": "119Sn"}, "method": {"name": "r²SCAN", "program": "dft", "known_error": "In our tests its isomer shifts missed 27 measured ones by 0.12 mm/s on average, and its splittings were typically a quarter off, and too large for tin(II)."}, "notes": ["The parameters are for atoms at rest. Velocities are for the γ ray of 23.87 keV. The splitting has the sign of eQVzz, for the excited level's tabulated quadrupole moment Q of −132 mb (Stone, IAEA, INDC(NDS)-0833, 2021).", "The isomer shift is against CaSnO₃ or SnO₂, from the density at the nucleus by a straight line that is fitted to the measured shifts of 27 sites. How well it ranks similar crystals hasn't been tested.", "Spin–orbit coupling is left out, which can move the gradients at and beside Sn. In our tests it moved some heavy elements' by next to nothing, and Bi's in Bi₂Se₃ by over half."], "values": {"sites": {"Sn": {"isomer_shift_mm_per_s": 1.35, "quadrupole_splitting_mm_per_s": -0.15, "Vzz_1e21_V_per_m2": 1.86, "asymmetry": 0, "Vzz_axis": "along c"}}}, "structure": {"cell": {"a": 4.392, "c": 6.214}, "sites": [["V", "4i", 0, 0.5, 0.2326], ["Mo", "1a", 0, 0, 0], ["Mo", "1b", 0, 0, 0.5], ["Mo", "1c", 0.5, 0.5, 0], ["Sn", "1d", 0.5, 0.5, 0.5]], "relaxed_in": "r²SCAN", "starting_structure": "a calculated one from the Alexandria database"}, "ground_state": {"method": "r²SCAN", "program": "dft", "energy_above_hull_meV_per_atom": 61, "magnetic_order": "none"}, "notes_on_the_results": {"notes": ["By Löwdin's projections, Sn's valence shell holds 1.29 s and 3.25 p electrons, of which the p orbital along the axis of Vzz holds 1.05 electrons, and the two across it 1.10 each on average. These counts move charge from anions to cations, so they compare only between sites with like neighbours, and to about 0.03 electron. In our tests an imbalance of under 0.2 electron followed the gradient poorly. In a few test crystals an s electron was worth about +3.6 mm/s of shift, and a p electron −0.4."]}, "run_times": {"this_property": ["r²SCAN single point with electric field gradients (8 atoms, 3,380 k-points): 18 s on 16 vCPUs (AMD EPYC).", "r²SCAN single point with electric field gradients (8 atoms, 1,536 k-points): 24 s on 4 vCPUs (AMD EPYC).", "r²SCAN single point (8 atoms, 720 k-points): 20 s on 4 vCPUs (AMD EPYC).", "Together these used 7.7 vCPU-minutes."]}}